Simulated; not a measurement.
{"material": "amorphous SiZnO₃ on GaN", "family": "amorphous insulators on GaN and silicon carbide", "design": {"channel": "GaN", "host": "Zn", "guest": "Si", "share": 0.5, "nitrogen": 0}, "what": "one periodic stack of amorphous SiZnO₃ and GaN(0001), with two interfaces", "formula": "Ga120Zn26H18N120O87Si26", "method": "Quenched from the melt with the learned potential PET-MAD, and partly relaxed in r²SCAN with the channel's inner planes held. The barriers use this stack's line-up, HSE06 edges for the channel, and dielectric-dependent PBE0 edges for the vibrating glass. The channel is two mirrored halves, whose backs are capped with hydrogen and face each other across a gap.", "check_against_measurements": {"summary": "Barriers for holes were compared with 18 photoemission values from three groups, mostly of simple oxides on GaN. A change of insulator within one group's values was 0.63 eV off, against 1.03 eV for predicting no change, but among the metal oxides alone it was hardly better than predicting no change. Barriers for electrons failed the same check (1.6 eV off, no better than no change), and oxynitrides, the interface's own dipole and the other properties are unchecked.", "properties": {"barrier for holes": {"bar": "missed, with an error in a change of 0.63 eV, where 0.5 was allowed and predicting no change gives 1.03", "least_change_taken_as_resolved": "0.65 eV"}}, "failed": {"barrier for electrons": "an error in a change of 1.63 eV, against a bar of 0.50 and 1.60 for predicting no change"}}, "known_limit": "Against 12 measured cases on GaN and SiC, ten of this method's conduction edges were within about 0.8 eV, as often high as low. MgO's was about 3 eV too low, and that of an oxide of Al and Ti 1.5 eV too high. So a change in the barrier for electrons between insulators was no better than predicting none.", "caveats": ["By our own rule, a cell is partly crystallised if its cations' strongest Bragg peak is over half a perfect crystal's. Glassy ones have 0.15 to 0.4 of it, and some lie between.", "The hybrid's gaps of these glasses can miss those of real films by about 2 eV either way. Silica's is 9.9 eV against a measured 8.9 (Afanas'ev and Stesmans, 2000), and MgO's barriers on GaN are 2.3 eV for holes and 0.1 for electrons, against a measured 1.2 and 2.8 (Supardan and colleagues, 2019)."], "against_photoemission": "This very pair wasn't compared. In the check's SiO₂ on GaN, the barrier for holes is within 0.1 eV of the median of 2 series of measurements (whose values span 1.2 eV). In the check's ZnO on GaN, the barrier for holes is 0.71 eV below one group's measured value. This design may miss by another amount.", "quench_ps": 13.8, "partly_crystallised": false, "strongest_bragg_peak_of_the_cations": 0.189, "barriers_ev": {"electrons": 2.169, "holes": 1.083}, "r2scan_gap_at_one_k_point_ev": 1.478, "largest_force_left_ev_angstrom": 0.122, "structure_from_learned_potential": {"lattice_angstrom": [[9.567, 5.524, 0.0], [-9.567, 5.524, 0.0], [0.0, 0.0, 48.286]], "sites_fractional": [["Ga", 0.9938, 0.5023, 0.5828], ["Ga", 0.1638, 0.8352, 0.5807], ["Ga", 0.994, 0.0009, 0.5815], ["Ga", 0.1676, 0.3306, 0.5839], ["Ga", 0.3312, 0.664, 0.5811], ["Ga", 0.3292, 0.1689, 0.5797], ["Ga", 0.4977, 0.5005, 0.5794], ["Ga", 0.6634, 0.8344, 0.5804], ["Ga", 0.4962, 0.9988, 0.5799], ["Ga", 0.6621, 0.3322, 0.5794], ["Ga", 0.8296, 0.6689, 0.5798], ["Ga", 0.828, 0.1668, 0.583], ["N", 0.1643, 0.6665, 0.5692], ["N", 0.3289, 0.0005, 0.5678], ["N", 0.1613, 0.1654, 0.5676], ["N", 0.3272, 0.4975, 0.5676], ["N", 0.4949, 0.8313, 0.5673], ["N", 0.4957, 0.3341, 0.5667], ["N", 0.6657, 0.6696, 0.567], ["N", 0.8274, 0.0016, 0.5679], ["N", 0.6632, 0.1646, 0.5671], ["N", 0.8303, 0.5011, 0.5674], ["N", 0.9991, 0.8359, 0.5677], ["N", 0.9995, 0.3357, 0.571], ["Ga", 0.1664, 0.6663, 0.5278], ["Ga", 0.3327, 0.0, 0.5272], ["Ga", 0.1656, 0.1667, 0.5275], ["Ga", 0.3317, 0.4991, 0.5274], ["Ga", 0.4994, 0.8329, 0.5271], ["Ga", 0.4996, 0.3335, 0.5267], ["Ga", 0.6668, 0.6673, 0.5269], ["Ga", 0.8325, 0.0005, 0.5276], ["Ga", 0.6668, 0.1662, 0.5272], ["Ga", 0.8333, 0.5002, 0.5272], ["Ga", 0.0002, 0.8343, 0.5273], ["Ga", 0.0003, 0.3336, 0.5288], ["N", 0.0, 0.5, 0.514], ["N", 0.1667, 0.8333, 0.514], ["N", 0.0, 0.0, 0.514], ["N", 0.1667, 0.3333, 0.514], ["N", 0.3333, 0.6667, 0.514], ["N", 0.3333, 0.1667, 0.514], ["N", 0.5, 0.5, 0.514], ["N", 0.6667, 0.8333, 0.514], ["N", 0.5, 0.0, 0.514], ["N", 0.6667, 0.3333, 0.514], ["N", 0.8333, 0.6667, 0.514], ["N", 0.8333, 0.1667, 0.514], ["Ga", 0.0, 0.5, 0.4735], ["Ga", 0.1667, 0.8333, 0.4735], ["Ga", 0.0, 0.0, 0.4735], ["Ga", 0.1667, 0.3333, 0.4735], ["Ga", 0.3333, 0.6667, 0.4735], ["Ga", 0.3333, 0.1667, 0.4735], ["Ga", 0.5, 0.5, 0.4735], ["Ga", 0.6667, 0.8333, 0.4735], ["Ga", 0.5, 0.0, 0.4735], ["Ga", 0.6667, 0.3333, 0.4735], ["Ga", 0.8333, 0.6667, 0.4735], ["Ga", 0.8333, 0.1667, 0.4735], ["N", 0.1667, 0.6667, 0.4602], ["N", 0.3333, 1.0, 0.4602], ["N", 0.1667, 0.1667, 0.4602], ["N", 0.3333, 0.5, 0.4602], ["N", 0.5, 0.8333, 0.4602], ["N", 0.5, 0.3333, 0.4602], ["N", 0.6667, 0.6667, 0.4602], ["N", 0.8333, 1.0, 0.4602], ["N", 0.6667, 0.1667, 0.4602], ["N", 0.8333, 0.5, 0.4602], ["N", 0.0, 0.8333, 0.4602], ["N", 1.0, 0.3333, 0.4602], ["Ga", 0.1667, 0.6667, 0.4197], ["Ga", 0.3333, 1.0, 0.4197], ["Ga", 0.1667, 0.1667, 0.4197], ["Ga", 0.3333, 0.5, 0.4197], ["Ga", 0.5, 0.8333, 0.4197], ["Ga", 0.5, 0.3333, 0.4197], ["Ga", 0.6667, 0.6667, 0.4197], ["Ga", 0.8333, 1.0, 0.4197], ["Ga", 0.6667, 0.1667, 0.4197], ["Ga", 0.8333, 0.5, 0.4197], ["Ga", 0.0, 0.8333, 0.4197], ["Ga", 1.0, 0.3333, 0.4197], ["N", 0.0, 0.5, 0.4065], ["N", 0.1667, 0.8333, 0.4065], ["N", 0.0, 0.0, 0.4065], ["N", 0.1667, 0.3333, 0.4065], ["N", 0.3333, 0.6667, 0.4065], ["N", 0.3333, 0.1667, 0.4065], ["N", 0.5, 0.5, 0.4065], ["N", 0.6667, 0.8333, 0.4065], ["N", 0.5, 0.0, 0.4065], ["N", 0.6667, 0.3333, 0.4065], ["N", 0.8333, 0.6667, 0.4065], ["N", 0.8333, 0.1667, 0.4065], ["Ga", 0.0, 0.5, 0.3659], ["Ga", 0.1667, 0.8333, 0.3659], ["Ga", 0.0, 0.0, 0.3659], ["Ga", 0.1667, 0.3333, 0.3659], ["Ga", 0.3333, 0.6667, 0.3659], ["Ga", 0.3333, 0.1667, 0.3659], ["Ga", 0.5, 0.5, 0.3659], ["Ga", 0.6667, 0.8333, 0.3659], ["Ga", 0.5, 0.0, 0.3659], ["Ga", 0.6667, 0.3333, 0.3659], ["Ga", 0.8333, 0.6667, 0.3659], ["Ga", 0.8333, 0.1667, 0.3659], ["N", 0.1667, 0.6667, 0.3527], ["N", 0.3333, 1.0, 0.3527], ["N", 0.1667, 0.1667, 0.3527], ["N", 0.3333, 0.5, 0.3527], ["N", 0.5, 0.8333, 0.3527], ["N", 0.5, 0.3333, 0.3527], ["N", 0.6667, 0.6667, 0.3527], ["N", 0.8333, 1.0, 0.3527], ["N", 0.6667, 0.1667, 0.3527], ["N", 0.8333, 0.5, 0.3527], ["N", 0.0, 0.8333, 0.3527], ["N", 1.0, 0.3333, 0.3527], ["H", 0.3333, 1.0, 0.3315], ["H", 0.1667, 0.1667, 0.3315], ["H", 0.3333, 0.5, 0.3315], ["H", 0.5, 0.8333, 0.3315], ["H", 0.6667, 0.6667, 0.3315], ["H", 0.6667, 0.1667, 0.3315], ["H", 0.8333, 0.5, 0.3315], ["H", 0.0, 0.8333, 0.3315], ["H", 1.0, 0.3333, 0.3315], ["Ga", 0.0034, 0.5003, 0.9998], ["Ga", 0.1699, 0.8327, 0.0027], ["Ga", 0.0025, 0.0034, 0.9988], ["Ga", 0.1731, 0.3354, 0.9999], ["Ga", 0.3345, 0.6617, 0.9991], ["Ga", 0.3322, 0.1622, 0.0001], ["Ga", 0.5023, 0.4981, 0.0011], ["Ga", 0.6688, 0.8314, 0.0069], ["Ga", 0.5, 0.9999, 0.0007], ["Ga", 0.6657, 0.3316, 0.9992], ["Ga", 0.8455, 0.6688, 0.998], ["Ga", 0.832, 0.1656, 0.0021], ["N", 0.1715, 0.6663, 0.0139], ["N", 0.336, 0.9976, 0.0148], ["N", 0.1675, 0.1664, 0.0131], ["N", 0.3373, 0.5006, 0.015], ["N", 0.5014, 0.8327, 0.0127], ["N", 0.4993, 0.3296, 0.0131], ["N", 0.6756, 0.6665, 0.0124], ["N", 0.8349, 0.999, 0.0145], ["N", 0.6652, 0.1652, 0.0136], ["N", 0.8334, 0.498, 0.0127], ["N", 0.0047, 0.8388, 0.0131], ["N", 0.002, 0.3323, 0.0125], ["Ga", 0.1675, 0.6662, 0.054], ["Ga", 0.3336, 0.0, 0.0545], ["Ga", 0.167, 0.1669, 0.0534], ["Ga", 0.3335, 0.5, 0.0542], ["Ga", 0.4981, 0.8329, 0.0542], ["Ga", 0.4997, 0.3322, 0.0536], ["Ga", 0.6681, 0.6647, 0.0541], ["Ga", 0.8354, 0.0012, 0.0549], ["Ga", 0.6661, 0.1669, 0.054], ["Ga", 0.8332, 0.4995, 0.0532], ["Ga", 0.0003, 0.8344, 0.0536], ["Ga", 0.0014, 0.3342, 0.0535], ["N", 0.0, 0.5, 0.067], ["N", 0.1667, 0.8333, 0.067], ["N", 0.0, 0.0, 0.067], ["N", 0.1667, 0.3333, 0.067], ["N", 0.3333, 0.6667, 0.067], ["N", 0.3333, 0.1667, 0.067], ["N", 0.5, 0.5, 0.067], ["N", 0.6667, 0.8333, 0.067], ["N", 0.5, 0.0, 0.067], ["N", 0.6667, 0.3333, 0.067], ["N", 0.8333, 0.6667, 0.067], ["N", 0.8333, 0.1667, 0.067], ["Ga", 0.0, 0.5, 0.1076], ["Ga", 0.1667, 0.8333, 0.1076], ["Ga", 0.0, 0.0, 0.1076], ["Ga", 0.1667, 0.3333, 0.1076], ["Ga", 0.3333, 0.6667, 0.1076], ["Ga", 0.3333, 0.1667, 0.1076], ["Ga", 0.5, 0.5, 0.1076], ["Ga", 0.6667, 0.8333, 0.1076], ["Ga", 0.5, 0.0, 0.1076], ["Ga", 0.6667, 0.3333, 0.1076], ["Ga", 0.8333, 0.6667, 0.1076], ["Ga", 0.8333, 0.1667, 0.1076], ["N", 0.1667, 0.6667, 0.1208], ["N", 0.3333, 1.0, 0.1208], ["N", 0.1667, 0.1667, 0.1208], ["N", 0.3333, 0.5, 0.1208], ["N", 0.5, 0.8333, 0.1208], ["N", 0.5, 0.3333, 0.1208], ["N", 0.6667, 0.6667, 0.1208], ["N", 0.8333, 1.0, 0.1208], ["N", 0.6667, 0.1667, 0.1208], ["N", 0.8333, 0.5, 0.1208], ["N", 0.0, 0.8333, 0.1208], ["N", 1.0, 0.3333, 0.1208], ["Ga", 0.1667, 0.6667, 0.1614], ["Ga", 0.3333, 1.0, 0.1614], ["Ga", 0.1667, 0.1667, 0.1614], ["Ga", 0.3333, 0.5, 0.1614], ["Ga", 0.5, 0.8333, 0.1614], ["Ga", 0.5, 0.3333, 0.1614], ["Ga", 0.6667, 0.6667, 0.1614], ["Ga", 0.8333, 1.0, 0.1614], ["Ga", 0.6667, 0.1667, 0.1614], ["Ga", 0.8333, 0.5, 0.1614], ["Ga", 0.0, 0.8333, 0.1614], ["Ga", 1.0, 0.3333, 0.1614], ["N", 0.0, 0.5, 0.1746], ["N", 0.1667, 0.8333, 0.1746], ["N", 0.0, 0.0, 0.1746], ["N", 0.1667, 0.3333, 0.1746], ["N", 0.3333, 0.6667, 0.1746], ["N", 0.3333, 0.1667, 0.1746], ["N", 0.5, 0.5, 0.1746], ["N", 0.6667, 0.8333, 0.1746], ["N", 0.5, 0.0, 0.1746], ["N", 0.6667, 0.3333, 0.1746], ["N", 0.8333, 0.6667, 0.1746], ["N", 0.8333, 0.1667, 0.1746], ["Ga", 0.0, 0.5, 0.2151], ["Ga", 0.1667, 0.8333, 0.2151], ["Ga", 0.0, 0.0, 0.2151], ["Ga", 0.1667, 0.3333, 0.2151], ["Ga", 0.3333, 0.6667, 0.2151], ["Ga", 0.3333, 0.1667, 0.2151], ["Ga", 0.5, 0.5, 0.2151], ["Ga", 0.6667, 0.8333, 0.2151], ["Ga", 0.5, 0.0, 0.2151], ["Ga", 0.6667, 0.3333, 0.2151], ["Ga", 0.8333, 0.6667, 0.2151], ["Ga", 0.8333, 0.1667, 0.2151], ["N", 0.1667, 0.6667, 0.2284], ["N", 0.3333, 1.0, 0.2284], ["N", 0.1667, 0.1667, 0.2284], ["N", 0.3333, 0.5, 0.2284], ["N", 0.5, 0.8333, 0.2284], ["N", 0.5, 0.3333, 0.2284], ["N", 0.6667, 0.6667, 0.2284], ["N", 0.8333, 1.0, 0.2284], ["N", 0.6667, 0.1667, 0.2284], ["N", 0.8333, 0.5, 0.2284], ["N", 0.0, 0.8333, 0.2284], ["N", 1.0, 0.3333, 0.2284], ["H", 0.3333, 1.0, 0.2495], ["H", 0.1667, 0.1667, 0.2495], ["H", 0.3333, 0.5, 0.2495], ["H", 0.5, 0.8333, 0.2495], ["H", 0.6667, 0.6667, 0.2495], ["H", 0.6667, 0.1667, 0.2495], ["H", 0.8333, 0.5, 0.2495], ["H", 0.0, 0.8333, 0.2495], ["H", 1.0, 0.3333, 0.2495], ["O", 0.3583, 0.6432, 0.9622], ["Zn", 0.1096, 0.5738, 0.8729], ["Si", 0.5247, 0.3648, 0.6752], ["Si", 0.8354, 0.1886, 0.653], ["O", 0.8749, 0.3929, 0.803], ["Si", 0.1701, 0.118, 0.7732], ["Zn", 0.8509, 0.3557, 0.704], ["O", 0.1011, 0.6282, 0.6927], ["O", 0.8909, 0.7574, 0.7829], ["Zn", 0.4931, 0.1573, 0.6323], ["Zn", 0.7803, 0.4233, 0.6427], ["Zn", 0.6813, 0.2606, 0.7918], ["O", 0.6504, 0.8341, 0.7708], ["Si", 0.9779, 0.0245, 0.6508], ["O", 0.413, 0.1231, 0.8687], ["Zn", 0.537, 0.0698, 0.6894], ["Si", 0.0302, 0.4099, 0.7993], ["O", 0.019, 0.8041, 0.7146], ["O", 0.7523, 0.9566, 0.9279], ["O", 0.52, 0.4123, 0.7074], ["O", 0.4309, 0.774, 0.8169], ["O", 0.6446, 0.3189, 0.6163], ["O", 0.3015, 0.0983, 0.9645], ["O", 0.8542, 0.6913, 0.618], ["O", 0.4236, 0.8779, 0.6699], ["O", 0.8027, 0.1295, 0.9648], ["Zn", 0.6383, 0.0648, 0.9387], ["Zn", 0.4604, 0.3671, 0.7657], ["O", 0.8465, 0.5318, 0.7115], ["O", 0.6411, 0.3934, 0.7737], ["Si", 0.0337, 0.6742, 0.9491], ["Zn", 0.9141, 0.3124, 0.9005], ["O", 0.6166, 0.085, 0.7736], ["O", 0.8086, 0.0942, 0.7404], ["O", 0.3792, 0.3437, 0.6613], ["O", 0.6241, 0.8105, 0.6189], ["O", 0.0282, 0.5386, 0.9631], ["Si", 0.9975, 0.0575, 0.8248], ["Zn", 0.6794, 0.4541, 0.7335], ["O", 0.5101, 0.9559, 0.8566], ["O", 0.9599, 0.896, 0.8327], ["O", 0.8689, 0.8854, 0.6666], ["O", 0.1477, 0.0994, 0.657], ["O", 0.4692, 0.9832, 0.618], ["O", 0.1964, 0.314, 0.621], ["O", 0.6461, 0.2986, 0.9623], ["Si", 0.1402, 0.3348, 0.8521], ["O", 0.8547, 0.6225, 0.8283], ["O", 0.1527, 0.5722, 0.7945], ["O", 0.5869, 0.5732, 0.7589], ["O", 0.6951, 0.0741, 0.6692], ["O", 0.7978, 0.1636, 0.6202], ["Si", 0.414, 0.7846, 0.8493], ["O", 0.1147, 0.3848, 0.8827], ["O", 0.1703, 0.6241, 0.7425], ["O", 0.0603, 0.3879, 0.8319], ["O", 0.4973, 0.5048, 0.9637], ["Si", 0.9618, 0.7736, 0.8136], ["Zn", 0.5948, 0.9416, 0.6414], ["O", 0.8238, 0.7375, 0.8859], ["O", 0.4883, 0.258, 0.9169], ["O", 0.5014, 0.532, 0.6163], ["O", 0.9092, 0.6955, 0.9622], ["O", 0.3068, 0.4162, 0.845], ["O", 0.5323, 0.6663, 0.6629], ["O", 0.6678, 0.493, 0.6621], ["Zn", 0.4634, 0.7918, 0.6998], ["O", 0.5335, 0.972, 0.7232], ["O", 0.047, 0.6749, 0.9165], ["O", 0.8636, 0.339, 0.6646], ["O", 0.2768, 0.2648, 0.7602], ["Zn", 0.8726, 0.6003, 0.8979], ["Zn", 0.5456, 0.9055, 0.7916], ["Zn", 0.8199, 0.3972, 0.8408], ["Zn", 0.9819, 0.8498, 0.7481], ["O", 0.5638, 0.7184, 0.7199], ["O", 0.9074, 0.459, 0.8765], ["Si", 0.987, 0.6857, 0.6312], ["Zn", 0.5222, 0.4612, 0.9089], ["Zn", 0.6969, 0.584, 0.7924], ["O", 0.3171, 0.8319, 0.7763], ["O", 0.2127, 0.3621, 0.9631], ["O", 0.3843, 0.0226, 0.8169], ["O", 0.5194, 0.2155, 0.6717], ["Si", 0.3563, 0.1309, 0.899], ["O", 0.3916, 0.6426, 0.7648], ["O", 0.0357, 0.3846, 0.7152], ["O", 0.3037, 0.5789, 0.7012], ["O", 0.9755, 0.0242, 0.9619], ["O", 0.3593, 0.4732, 0.9191], ["O", 0.863, 0.0471, 0.8107], ["O", 0.0566, 0.1642, 0.8517], ["Si", 0.3198, 0.9781, 0.95], ["O", 0.1382, 0.1235, 0.8058], ["O", 0.7098, 0.4818, 0.9202], ["Si", 0.2653, 0.92, 0.7951], ["Zn", 0.7431, 0.7002, 0.6569], ["O", 0.6891, 0.244, 0.7268], ["Si", 0.2599, 0.6649, 0.7705], ["O", 0.1436, 0.8085, 0.6211], ["Si", 0.8921, 0.0822, 0.9443], ["O", 0.3507, 0.6657, 0.621], ["O", 0.9622, 0.0006, 0.6177], ["Si", 0.1562, 0.5483, 0.7127], ["O", 0.3344, 0.1741, 0.6183], ["Si", 0.6486, 0.3221, 0.9294], ["Si", 0.662, 0.0962, 0.7404], ["O", 0.6311, 0.2207, 0.8336], ["Si", 0.4919, 0.657, 0.6305], ["O", 0.2296, 0.0069, 0.7724], ["Si", 0.4673, 0.5455, 0.849], ["O", 0.4671, 0.9835, 0.9613], ["Zn", 0.7306, 0.6494, 0.8526], ["O", 0.3273, 0.9897, 0.9169], ["O", 0.9538, 0.6849, 0.664], ["O", 0.2317, 0.1612, 0.9], ["Zn", 0.0008, 0.2448, 0.7418], ["O", 0.5772, 0.5918, 0.823], ["O", 0.9807, 0.206, 0.9226], ["Zn", 0.4548, 0.5437, 0.6968], ["O", 0.4738, 0.6854, 0.8629], ["Zn", 0.8354, 0.0005, 0.7727], ["Zn", 0.7811, 0.8421, 0.9059], ["Zn", 0.1811, 0.291, 0.9121], ["Si", 0.9797, 0.6683, 0.6973], ["Si", 0.5497, 0.6963, 0.7529], ["O", 0.7176, 0.2327, 0.9161], ["O", 0.1865, 0.8238, 0.9619], ["O", 0.9728, 0.5376, 0.6209], ["Si", 0.3558, 0.5011, 0.952], ["O", 0.0403, 0.3067, 0.7784], ["O", 0.1228, 0.8117, 0.8112], ["O", 0.5505, 0.4991, 0.8707], ["O", 0.2613, 0.7314, 0.8618], ["Zn", 0.3072, 0.8128, 0.6385], ["Si", 0.488, 0.0823, 0.8443], ["O", 0.9573, 0.1563, 0.6606], ["O", 0.023, 0.0429, 0.7557], ["Si", 0.259, 0.2358, 0.6393]]}, "structure_after_r2scan": {"lattice_angstrom": [[9.567, 5.524, 0.0], [-9.567, 5.524, 0.0], [0.0, 0.0, 48.286]], "sites_fractional": [["Ga", 0.9948, 0.5023, 0.5827], ["Ga", 0.1648, 0.8352, 0.5808], ["Ga", 0.9952, 0.0006, 0.5813], ["Ga", 0.1685, 0.3304, 0.5837], ["Ga", 0.3325, 0.6639, 0.5814], ["Ga", 0.33, 0.1689, 0.5799], ["Ga", 0.4986, 0.5006, 0.5795], ["Ga", 0.6642, 0.8341, 0.5807], ["Ga", 0.4974, 0.9989, 0.5802], ["Ga", 0.6636, 0.3326, 0.5796], ["Ga", 0.8309, 0.6687, 0.5801], ["Ga", 0.8293, 0.1666, 0.5824], ["N", 0.1659, 0.6668, 0.5692], ["N", 0.3299, 0.0005, 0.5679], ["N", 0.1624, 0.1653, 0.5674], ["N", 0.3283, 0.4979, 0.5676], ["N", 0.496, 0.8314, 0.5674], ["N", 0.4968, 0.3342, 0.5668], ["N", 0.667, 0.6697, 0.5671], ["N", 0.8283, 0.0008, 0.5678], ["N", 0.664, 0.1648, 0.5671], ["N", 0.8313, 0.5013, 0.5673], ["N", 0.0001, 0.8356, 0.5676], ["N", 0.0008, 0.3361, 0.5707], ["Ga", 0.1667, 0.6664, 0.528], ["Ga", 0.3329, 0.0001, 0.5273], ["Ga", 0.1659, 0.1668, 0.5275], ["Ga", 0.3319, 0.4992, 0.5276], ["Ga", 0.4995, 0.833, 0.5273], ["Ga", 0.4997, 0.3336, 0.5269], ["Ga", 0.6671, 0.6674, 0.5271], ["Ga", 0.8325, 0.0003, 0.5276], ["Ga", 0.6667, 0.1662, 0.5273], ["Ga", 0.8333, 0.5002, 0.5273], ["Ga", 0.0003, 0.8342, 0.5274], ["Ga", 0.0006, 0.3338, 0.5288], ["N", 0.0, 0.5, 0.514], ["N", 0.1667, 0.8333, 0.514], ["N", 0.0, 0.0, 0.514], ["N", 0.1667, 0.3333, 0.514], ["N", 0.3333, 0.6667, 0.514], ["N", 0.3333, 0.1667, 0.514], ["N", 0.5, 0.5, 0.514], ["N", 0.6667, 0.8333, 0.514], ["N", 0.5, 0.0, 0.514], ["N", 0.6667, 0.3333, 0.514], ["N", 0.8333, 0.6667, 0.514], ["N", 0.8333, 0.1667, 0.514], ["Ga", 0.0, 0.5, 0.4735], ["Ga", 0.1667, 0.8333, 0.4735], ["Ga", 0.0, 0.0, 0.4735], ["Ga", 0.1667, 0.3333, 0.4735], ["Ga", 0.3333, 0.6667, 0.4735], ["Ga", 0.3333, 0.1667, 0.4735], ["Ga", 0.5, 0.5, 0.4735], ["Ga", 0.6667, 0.8333, 0.4735], ["Ga", 0.5, 0.0, 0.4735], ["Ga", 0.6667, 0.3333, 0.4735], ["Ga", 0.8333, 0.6667, 0.4735], ["Ga", 0.8333, 0.1667, 0.4735], ["N", 0.1667, 0.6667, 0.4602], ["N", 0.3333, 1.0, 0.4602], ["N", 0.1667, 0.1667, 0.4602], ["N", 0.3333, 0.5, 0.4602], ["N", 0.5, 0.8333, 0.4602], ["N", 0.5, 0.3333, 0.4602], ["N", 0.6667, 0.6667, 0.4602], ["N", 0.8333, 1.0, 0.4602], ["N", 0.6667, 0.1667, 0.4602], ["N", 0.8333, 0.5, 0.4602], ["N", 0.0, 0.8333, 0.4602], ["N", 1.0, 0.3333, 0.4602], ["Ga", 0.1667, 0.6667, 0.4197], ["Ga", 0.3333, 1.0, 0.4197], ["Ga", 0.1667, 0.1667, 0.4197], ["Ga", 0.3333, 0.5, 0.4197], ["Ga", 0.5, 0.8333, 0.4197], ["Ga", 0.5, 0.3333, 0.4197], ["Ga", 0.6667, 0.6667, 0.4197], ["Ga", 0.8333, 1.0, 0.4197], ["Ga", 0.6667, 0.1667, 0.4197], ["Ga", 0.8333, 0.5, 0.4197], ["Ga", 0.0, 0.8333, 0.4197], ["Ga", 1.0, 0.3333, 0.4197], ["N", 0.0, 0.5, 0.4065], ["N", 0.1667, 0.8333, 0.4065], ["N", 0.0, 0.0, 0.4065], ["N", 0.1667, 0.3333, 0.4065], ["N", 0.3333, 0.6667, 0.4065], ["N", 0.3333, 0.1667, 0.4065], ["N", 0.5, 0.5, 0.4065], ["N", 0.6667, 0.8333, 0.4065], ["N", 0.5, 0.0, 0.4065], ["N", 0.6667, 0.3333, 0.4065], ["N", 0.8333, 0.6667, 0.4065], ["N", 0.8333, 0.1667, 0.4065], ["Ga", 0.0, 0.5, 0.3659], ["Ga", 0.1667, 0.8333, 0.3659], ["Ga", 0.0, 0.0, 0.3659], ["Ga", 0.1667, 0.3333, 0.3659], ["Ga", 0.3333, 0.6667, 0.3659], ["Ga", 0.3333, 0.1667, 0.3659], ["Ga", 0.5, 0.5, 0.3659], ["Ga", 0.6667, 0.8333, 0.3659], ["Ga", 0.5, 0.0, 0.3659], ["Ga", 0.6667, 0.3333, 0.3659], ["Ga", 0.8333, 0.6667, 0.3659], ["Ga", 0.8333, 0.1667, 0.3659], ["N", 0.1667, 0.6667, 0.3527], ["N", 0.3333, 1.0, 0.3527], ["N", 0.1667, 0.1667, 0.3527], ["N", 0.3333, 0.5, 0.3527], ["N", 0.5, 0.8333, 0.3527], ["N", 0.5, 0.3333, 0.3527], ["N", 0.6667, 0.6667, 0.3527], ["N", 0.8333, 1.0, 0.3527], ["N", 0.6667, 0.1667, 0.3527], ["N", 0.8333, 0.5, 0.3527], ["N", 0.0, 0.8333, 0.3527], ["N", 1.0, 0.3333, 0.3527], ["H", 0.3333, 1.0, 0.3315], ["H", 0.1667, 0.1667, 0.3315], ["H", 0.3333, 0.5, 0.3315], ["H", 0.5, 0.8333, 0.3315], ["H", 0.6667, 0.6667, 0.3315], ["H", 0.6667, 0.1667, 0.3315], ["H", 0.8333, 0.5, 0.3315], ["H", 0.0, 0.8333, 0.3315], ["H", 1.0, 0.3333, 0.3315], ["Ga", 0.0031, 0.5004, 0.9993], ["Ga", 0.1695, 0.8331, 0.0022], ["Ga", 0.0014, 0.0042, 0.9981], ["Ga", 0.172, 0.3357, 0.9999], ["Ga", 0.334, 0.6622, 0.9989], ["Ga", 0.3312, 0.1622, 0.9998], ["Ga", 0.5009, 0.4981, 0.0004], ["Ga", 0.6691, 0.8323, 0.0063], ["Ga", 0.4994, 0.0001, 0.0002], ["Ga", 0.665, 0.3319, 0.9989], ["Ga", 0.8455, 0.669, 0.9974], ["Ga", 0.8312, 0.1663, 0.0018], ["N", 0.1708, 0.6668, 0.0137], ["N", 0.3354, 0.9976, 0.0146], ["N", 0.1668, 0.1664, 0.0129], ["N", 0.337, 0.5013, 0.0149], ["N", 0.5012, 0.8331, 0.0125], ["N", 0.4985, 0.33, 0.0129], ["N", 0.6752, 0.6666, 0.0119], ["N", 0.8348, 0.0, 0.0143], ["N", 0.6644, 0.1655, 0.0135], ["N", 0.8334, 0.4984, 0.0124], ["N", 0.0044, 0.8394, 0.0127], ["N", 0.0014, 0.333, 0.0125], ["Ga", 0.1673, 0.6663, 0.0538], ["Ga", 0.3335, 0.0, 0.0543], ["Ga", 0.1668, 0.1668, 0.0532], ["Ga", 0.3334, 0.5, 0.0541], ["Ga", 0.498, 0.8331, 0.054], ["Ga", 0.4995, 0.3323, 0.0533], ["Ga", 0.6681, 0.6646, 0.0538], ["Ga", 0.8354, 0.0014, 0.0546], ["Ga", 0.6659, 0.1669, 0.0538], ["Ga", 0.8332, 0.4996, 0.053], ["Ga", 0.0002, 0.8346, 0.0533], ["Ga", 0.0012, 0.3343, 0.0534], ["N", 0.0, 0.5, 0.067], ["N", 0.1667, 0.8333, 0.067], ["N", 0.0, 0.0, 0.067], ["N", 0.1667, 0.3333, 0.067], ["N", 0.3333, 0.6667, 0.067], ["N", 0.3333, 0.1667, 0.067], ["N", 0.5, 0.5, 0.067], ["N", 0.6667, 0.8333, 0.067], ["N", 0.5, 0.0, 0.067], ["N", 0.6667, 0.3333, 0.067], ["N", 0.8333, 0.6667, 0.067], ["N", 0.8333, 0.1667, 0.067], ["Ga", 0.0, 0.5, 0.1076], ["Ga", 0.1667, 0.8333, 0.1076], ["Ga", 0.0, 0.0, 0.1076], ["Ga", 0.1667, 0.3333, 0.1076], ["Ga", 0.3333, 0.6667, 0.1076], ["Ga", 0.3333, 0.1667, 0.1076], ["Ga", 0.5, 0.5, 0.1076], ["Ga", 0.6667, 0.8333, 0.1076], ["Ga", 0.5, 0.0, 0.1076], ["Ga", 0.6667, 0.3333, 0.1076], ["Ga", 0.8333, 0.6667, 0.1076], ["Ga", 0.8333, 0.1667, 0.1076], ["N", 0.1667, 0.6667, 0.1208], ["N", 0.3333, 1.0, 0.1208], ["N", 0.1667, 0.1667, 0.1208], ["N", 0.3333, 0.5, 0.1208], ["N", 0.5, 0.8333, 0.1208], ["N", 0.5, 0.3333, 0.1208], ["N", 0.6667, 0.6667, 0.1208], ["N", 0.8333, 1.0, 0.1208], ["N", 0.6667, 0.1667, 0.1208], ["N", 0.8333, 0.5, 0.1208], ["N", 0.0, 0.8333, 0.1208], ["N", 1.0, 0.3333, 0.1208], ["Ga", 0.1667, 0.6667, 0.1614], ["Ga", 0.3333, 1.0, 0.1614], ["Ga", 0.1667, 0.1667, 0.1614], ["Ga", 0.3333, 0.5, 0.1614], ["Ga", 0.5, 0.8333, 0.1614], ["Ga", 0.5, 0.3333, 0.1614], ["Ga", 0.6667, 0.6667, 0.1614], ["Ga", 0.8333, 1.0, 0.1614], ["Ga", 0.6667, 0.1667, 0.1614], ["Ga", 0.8333, 0.5, 0.1614], ["Ga", 0.0, 0.8333, 0.1614], ["Ga", 1.0, 0.3333, 0.1614], ["N", 0.0, 0.5, 0.1746], ["N", 0.1667, 0.8333, 0.1746], ["N", 0.0, 0.0, 0.1746], ["N", 0.1667, 0.3333, 0.1746], ["N", 0.3333, 0.6667, 0.1746], ["N", 0.3333, 0.1667, 0.1746], ["N", 0.5, 0.5, 0.1746], ["N", 0.6667, 0.8333, 0.1746], ["N", 0.5, 0.0, 0.1746], ["N", 0.6667, 0.3333, 0.1746], ["N", 0.8333, 0.6667, 0.1746], ["N", 0.8333, 0.1667, 0.1746], ["Ga", 0.0, 0.5, 0.2151], ["Ga", 0.1667, 0.8333, 0.2151], ["Ga", 0.0, 0.0, 0.2151], ["Ga", 0.1667, 0.3333, 0.2151], ["Ga", 0.3333, 0.6667, 0.2151], ["Ga", 0.3333, 0.1667, 0.2151], ["Ga", 0.5, 0.5, 0.2151], ["Ga", 0.6667, 0.8333, 0.2151], ["Ga", 0.5, 0.0, 0.2151], ["Ga", 0.6667, 0.3333, 0.2151], ["Ga", 0.8333, 0.6667, 0.2151], ["Ga", 0.8333, 0.1667, 0.2151], ["N", 0.1667, 0.6667, 0.2284], ["N", 0.3333, 1.0, 0.2284], ["N", 0.1667, 0.1667, 0.2284], ["N", 0.3333, 0.5, 0.2284], ["N", 0.5, 0.8333, 0.2284], ["N", 0.5, 0.3333, 0.2284], ["N", 0.6667, 0.6667, 0.2284], ["N", 0.8333, 1.0, 0.2284], ["N", 0.6667, 0.1667, 0.2284], ["N", 0.8333, 0.5, 0.2284], ["N", 0.0, 0.8333, 0.2284], ["N", 1.0, 0.3333, 0.2284], ["H", 0.3333, 1.0, 0.2495], ["H", 0.1667, 0.1667, 0.2495], ["H", 0.3333, 0.5, 0.2495], ["H", 0.5, 0.8333, 0.2495], ["H", 0.6667, 0.6667, 0.2495], ["H", 0.6667, 0.1667, 0.2495], ["H", 0.8333, 0.5, 0.2495], ["H", 0.0, 0.8333, 0.2495], ["H", 1.0, 0.3333, 0.2495], ["O", 0.3525, 0.6431, 0.9619], ["Zn", 0.111, 0.5947, 0.8807], ["Si", 0.524, 0.3679, 0.6757], ["Si", 0.8365, 0.1873, 0.6521], ["O", 0.8676, 0.4042, 0.802], ["Si", 0.1638, 0.1212, 0.7734], ["Zn", 0.8645, 0.352, 0.703], ["O", 0.1057, 0.6258, 0.6924], ["O", 0.8857, 0.7549, 0.7849], ["Zn", 0.4953, 0.1585, 0.6327], ["Zn", 0.7797, 0.423, 0.6439], ["Zn", 0.6696, 0.2673, 0.7934], ["O", 0.6446, 0.8461, 0.7729], ["Si", 0.9809, 0.0241, 0.6506], ["O", 0.4043, 0.1262, 0.8684], ["Zn", 0.5362, 0.0727, 0.6891], ["Si", 0.0207, 0.4155, 0.7992], ["O", 0.0158, 0.7949, 0.7162], ["O", 0.7437, 0.9576, 0.9282], ["O", 0.5222, 0.4153, 0.7081], ["O", 0.4186, 0.7821, 0.818], ["O", 0.6478, 0.3194, 0.6164], ["O", 0.2984, 0.0968, 0.9644], ["O", 0.8568, 0.6908, 0.6182], ["O", 0.425, 0.8791, 0.6703], ["O", 0.8022, 0.1346, 0.9645], ["Zn", 0.6361, 0.0667, 0.938], ["Zn", 0.4501, 0.3833, 0.7617], ["O", 0.8481, 0.5217, 0.71], ["O", 0.6269, 0.3939, 0.7727], ["Si", 0.0343, 0.6737, 0.9487], ["Zn", 0.9076, 0.3147, 0.8994], ["O", 0.6144, 0.0943, 0.774], ["O", 0.8073, 0.098, 0.7409], ["O", 0.3799, 0.3451, 0.6613], ["O", 0.6248, 0.8097, 0.619], ["O", 0.0275, 0.5374, 0.9625], ["Si", 0.9974, 0.0681, 0.8258], ["Zn", 0.6825, 0.4227, 0.7332], ["O", 0.511, 0.9667, 0.8571], ["O", 0.9592, 0.906, 0.8333], ["O", 0.8743, 0.884, 0.6662], ["O", 0.1503, 0.101, 0.6571], ["O", 0.47, 0.9829, 0.6182], ["O", 0.1982, 0.314, 0.6206], ["O", 0.6414, 0.2982, 0.9621], ["Si", 0.1339, 0.3475, 0.8521], ["O", 0.861, 0.6311, 0.8319], ["O", 0.1447, 0.5775, 0.7949], ["O", 0.5727, 0.5819, 0.761], ["O", 0.6945, 0.0778, 0.6684], ["O", 0.7998, 0.1609, 0.6194], ["Si", 0.4125, 0.7944, 0.8508], ["O", 0.1097, 0.3936, 0.8832], ["O", 0.161, 0.6226, 0.7426], ["O", 0.045, 0.3883, 0.8317], ["O", 0.4903, 0.5034, 0.9632], ["Si", 0.9598, 0.7793, 0.8157], ["Zn", 0.5922, 0.936, 0.6423], ["O", 0.8151, 0.7386, 0.8863], ["O", 0.4827, 0.2577, 0.9168], ["O", 0.5023, 0.5319, 0.6162], ["O", 0.9095, 0.6946, 0.9615], ["O", 0.2999, 0.4352, 0.8442], ["O", 0.5358, 0.6668, 0.6633], ["O", 0.6671, 0.4944, 0.6621], ["Zn", 0.458, 0.7986, 0.7023], ["O", 0.5325, 0.9821, 0.7236], ["O", 0.0467, 0.6733, 0.9158], ["O", 0.8702, 0.3397, 0.6634], ["O", 0.265, 0.2639, 0.7579], ["Zn", 0.8637, 0.6019, 0.8982], ["Zn", 0.5363, 0.915, 0.7931], ["Zn", 0.8288, 0.4193, 0.8405], ["Zn", 0.9787, 0.846, 0.7495], ["O", 0.5699, 0.7355, 0.7218], ["O", 0.9047, 0.4668, 0.8775], ["Si", 0.9892, 0.6847, 0.6315], ["Zn", 0.515, 0.4626, 0.909], ["Zn", 0.6898, 0.5863, 0.7915], ["O", 0.3078, 0.8373, 0.7761], ["O", 0.2063, 0.362, 0.963], ["O", 0.3862, 0.0312, 0.8167], ["O", 0.5216, 0.2198, 0.6719], ["Si", 0.3499, 0.1314, 0.8991], ["O", 0.3853, 0.6549, 0.7649], ["O", 0.0474, 0.382, 0.7145], ["O", 0.3127, 0.5862, 0.7032], ["O", 0.9698, 0.0231, 0.9614], ["O", 0.351, 0.4745, 0.9187], ["O", 0.862, 0.0587, 0.8123], ["O", 0.0596, 0.1769, 0.8523], ["Si", 0.3179, 0.9781, 0.9496], ["O", 0.1355, 0.1341, 0.8058], ["O", 0.7024, 0.483, 0.9205], ["Si", 0.2617, 0.9268, 0.7959], ["Zn", 0.7468, 0.6996, 0.6575], ["O", 0.6973, 0.2506, 0.7264], ["Si", 0.2504, 0.6703, 0.7709], ["O", 0.1456, 0.8077, 0.6211], ["Si", 0.8876, 0.083, 0.9439], ["O", 0.353, 0.6663, 0.6212], ["O", 0.9673, 0.0009, 0.6175], ["Si", 0.1609, 0.5488, 0.7134], ["O", 0.3367, 0.1757, 0.6183], ["Si", 0.6428, 0.3227, 0.9292], ["Si", 0.6625, 0.1022, 0.7413], ["O", 0.6291, 0.2318, 0.8346], ["Si", 0.4936, 0.656, 0.6311], ["O", 0.2245, 0.012, 0.7731], ["Si", 0.4633, 0.5549, 0.8491], ["O", 0.4649, 0.9838, 0.9608], ["Zn", 0.722, 0.65, 0.8529], ["O", 0.3226, 0.9894, 0.9166], ["O", 0.9578, 0.683, 0.6643], ["O", 0.2251, 0.1606, 0.9007], ["Zn", 0.005, 0.2422, 0.7421], ["O", 0.5754, 0.5971, 0.8234], ["O", 0.9725, 0.2032, 0.9214], ["Zn", 0.4725, 0.5607, 0.6995], ["O", 0.4813, 0.7, 0.863], ["Zn", 0.8316, 0.0093, 0.7746], ["Zn", 0.7677, 0.8421, 0.9054], ["Zn", 0.1731, 0.2919, 0.9104], ["Si", 0.9817, 0.663, 0.6978], ["Si", 0.5454, 0.7096, 0.7548], ["O", 0.7122, 0.2343, 0.9156], ["O", 0.1854, 0.8229, 0.9614], ["O", 0.9743, 0.5375, 0.6205], ["Si", 0.3486, 0.5002, 0.9516], ["O", 0.0318, 0.314, 0.7779], ["O", 0.1216, 0.8202, 0.8126], ["O", 0.539, 0.4997, 0.8709], ["O", 0.2644, 0.739, 0.8654], ["Zn", 0.3079, 0.8126, 0.6391], ["Si", 0.4872, 0.0917, 0.8447], ["O", 0.9565, 0.1532, 0.6601], ["O", 0.014, 0.0391, 0.7567], ["Si", 0.2609, 0.2373, 0.6394]]}, "definitions": "The barrier for holes is the channel's valence edge less the insulator's, and that for electrons is the insulator's conduction edge less the channel's. By our own rule, the glass's valence edge passes over one filled level for every 20 anions, which in oxides usually puts it 0.2 to 0.7 eV under the highest, and with nitrogen can put it further. Its conduction edge passes over up to as many empty levels that are spread over fewer than ten atoms.", "run_times": ["r²SCAN and HSE06 on the channel's crystal (4 atoms): 11 s on 16 vCPUs (Intel Xeon).", "melt, quench and vibrations of the glass with PET-MAD, 6 runs (125 atoms): 3,108 to 3,259 s each on 4 vCPUs (AMD EPYC).", "r²SCAN relaxation of the glass in the DFT code, 6 runs (125 atoms): 172 to 608 s each on 16 vCPUs (AMD EPYC, Intel Xeon).", "levels of the glass in the DFT code, once with HSE06 and twice with dielectric-dependent PBE0, 6 runs (125 atoms): 510 to 662 s each on 16 vCPUs (AMD EPYC, Intel Xeon).", "melt and quench of the insulator on the channel with PET-MAD, 10 runs (307 atoms): 1,429 to 1,799 s each on 16 vCPUs (AMD EPYC).", "r²SCAN relaxation of the stack in the DFT code, 10 runs (397 atoms): 340 to 1,220 s each on 16 vCPUs (Intel Xeon)."]}